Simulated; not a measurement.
{"formula": "AgGa2AsSe2", "space_group": "I-4m2", "property": "relaxed structure and formation energy", "method": {"name": "r²SCAN+rVV10", "program": "dft", "known_error": "On compounds with a large volume per atom in our tests, it missed measured formation enthalpies by 0.06 eV per atom and volumes by 1.7% on average. Its competing phases and elements may have used one too. Put on one zero, their energies agreed within 0.13 meV per atom in nine of ten, but about one magnetic run in fifty ended in another state."}, "notes": ["A learned potential took the relaxation's first steps, and DFT finished it. No distortion of lower symmetry was looked for, except any that an order of spins or orbitals brings, so the crystal may be unstable against one.", "The hull is built from a list of measured and predicted phases of these elements, in the same method. Most of those were relaxed by a learned potential and then loosely by DFT, which in a few left the potential's cell as it was.", "In our tests the cohesive energies of 22 transition metals missed by 0.4 eV per atom on average, and a compound carries its elements' errors in proportion.", "Our list of phases has no other structure of this formula, so none was compared.", "r²SCAN+rVV10 puts Cu's and Ag's filled d levels too high, so such a compound's gap is typically 0.6 to 1.1 eV too narrow, and can close."], "caution": "Some of these results are doubtful; see the notes after them.", "structure": {"cell": {"a": 3.963, "c": 18.236}, "sites": [["Ag", "2a", 0, 0, 0], ["Ga", "4e", 0, 0, 0.3273], ["As", "2c", 0, 0.5, 0.25], ["Se", "4f", 0, 0.5, 0.5946]], "relaxed_in": "r²SCAN+rVV10", "before_relaxation": {"source": "a calculated one, made by putting other elements into a structure from the Materials Project or the Crystallography Open Database and relaxing it with the learned potential PET-OMat", "space_group": "I-4m2", "cell": {"a": 4.063, "c": 18.363}, "sites": [["Ag", "2a", 0, 0, 0], ["Ga", "4e", 0, 0, 0.3279], ["As", "2c", 0, 0.5, 0.25], ["Se", "4f", 0, 0.5, 0.5933]]}}, "values": {"formation_energy_eV_per_atom": -0.466, "energy_above_hull_meV_per_atom": 24, "cohesive_energy_eV_per_atom": 3.42, "band_gap_eV": 0.37, "gap_is_direct": true, "least_direct_gap_eV": 0.37, "density_g_per_cm3": 5.57, "volume_Å3_per_atom": 23.87, "magnetic_order": "none", "dimensions_of_bonding": 3, "is_polar": false, "nearest_neighbours_Å": {"Ga–As": 2.43, "Ga–Se": 2.44, "Ag–Se": 2.63}, "neighbours": {"Ag": "4 Se at 2.63 Å [AgSe₄ tetrahedron, angles 98 to 116°]", "Ga": "2 As at 2.43 Å and 2 Se at 2.44 Å [GaAs₂Se₂ tetrahedron]", "As": "4 Ga at 2.43 Å", "Se": "2 Ga at 2.44 Å and 2 Ag at 2.63 Å"}, "shortest_distances_of_other_pairs_Å": {"Ag–Ag": 3.96, "Ga–Ga": 3.96}, "lowest_mixture_of_other_formulas": [{"formula": "AgGaSe2", "space_group": "I-42d", "share_of_atoms": 0.667, "formation_energy_eV_per_atom": -0.515, "structure_is_from": "the Materials Project"}, {"formula": "GaAs", "space_group": "F-43m", "share_of_atoms": 0.333, "formation_energy_eV_per_atom": -0.441, "structure_is_from": "the Materials Project"}], "energy_above_that_mixture_meV_per_atom": 24}, "notes_on_the_results": {"notes": ["With a gap as narrow as this crystal's, r²SCAN+rVV10 can put the wrong valley lowest, as it does in Ge.", "Through its 4 Se, Ag shares corners with 4 Ag (Ag–Se–Ag 98°) and 8 Ga. Through its 2 As and 2 Se, Ga shares corners with 4 Ag and 8 Ga (Ga–Se/As–Ga 109 to 110°).", "The formation energy is relative to fcc Ag, α-Ga, grey As and trigonal Se.", "No moments survive from a start with parallel spins.", "The band gap is direct, at Γ."]}, "run_times": {"relaxation_and_ground_state": ["The learned potential PET-MAD, first guess at the structure, which DFT may not use (6 atoms): 10 s on 4 vCPUs (Intel Xeon).", "r²SCAN+rVV10 single point, 5 runs (6 atoms): from 8 s (100 k-points, light settings) to 16 s (256 k-points) on 4 vCPUs, summing to 62 s.", "r²SCAN+rVV10 relaxation (6 atoms, 128 k-points, 5 steps): 17 s on 4 vCPUs (AMD EPYC).", "r²SCAN+rVV10 single point with band energies, 3 runs (6 atoms, 243 k-points): from 9 s (bands at 3 k-points) to 20 s (bands at 87 k-points) on 4 vCPUs (AMD EPYC), summing to 39 s.", "Together these used 8.5 vCPU-minutes."]}}